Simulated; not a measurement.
{"title": "The binding of F–S pairs in Cu", "host": {"structure": "face-centred cubic", "space_group": "Fm-3m (225)", "sites_in_the_supercell": 108, "its_shortest_side_Å": 10.7}, "method": "Plane-wave PAW DFT in VASP 6.6.1, at 0 K and with no zero-point energy, in one periodic supercell of the ideal crystal. The learned potential PET-MAD proposed starts, and r²SCAN relaxed them. PBEsol and RPBE are single points on those structures, scaled to each one's own volume, and might themselves prefer others. All three share r²SCAN's corrections for a denser k-mesh and for elastic images. Relaxations were at a fixed lattice, at 420 eV on a 2×2×2 shifted mesh. The pairs' began shaken, and any symmetry that they nearly ended with was then made exact. The guests' values are from final single points at 500 eV, on a 4×4×4 shifted mesh, with Gaussian smearing of 0.2 eV extrapolated to none. The denser mesh is 6×6×6 shifted, with r²SCAN's density held, so VASP warns of its stress and forces, which aren't used. The potential relaxed 27 placings of the pair, and r²SCAN 4 of those: the nearest few, and the potential's lowest. So a lower form, or a bound one further apart, can have been missed. Sites are compared without the correction for images, with a replaced atom going to the bulk. No run with a guest had spin.", "definitions": "A binding energy is the total energy of the two lone guests' cells, less that of the pair's cell and the perfect one, so it's positive where they attract. It's corrected for each cell's elastic energy with its periodic images, by point dipoles in an anisotropic continuum, from r²SCAN's stresses and stiffness in all three methods. Each guest is on the site that r²SCAN found lowest for it alone, of those listed as tried, and may shift in a pair. Only the lowest place of each sort is given, and another, such as a second kind of void, can lie within 0.03 eV. The host lacks only the atoms that the guests replace. No further vacancy, antisite or third guest takes part, and nothing precipitates, though any of those may lie far lower. Spins are collinear, with no spin–orbit coupling. A relaxation volume is that by which the free crystal would swell, and a moment is that in the atom's own sphere. A guest's neighbours are the host's atoms up to 0.35 Å beyond its nearest. A lone guest's offset of under 0.1 Å from its site may only be left from a shaken start.", "lab_check": "Pairs of two substitutional guests narrowly missed one of our marks against measurements. For five first-neighbour pairs of In in Cu and Ag, measured by perturbed angular correlation (tabulated by Baumvol et al., Phys. Rev. B 22, 5115), r²SCAN's mean error is 0.032 eV, or 29% of their mean binding, where the mark was 30%. But its mean error in their differences is 78% of the mean difference, where the mark was 70%. The sign is right in those five, and in five of six others of In in Ag (measured by Sternik and Królas). The sixth, In–Mn, attracts in the lab, while r²SCAN finds next to no binding. No other host, and no non-metal guest, was checked.", "known_errors": "The cell's size is probably the largest error. Going from 108 to 256 atoms moved r²SCAN's binding energy of the closest pair by 0.004 eV (2%) for Al–Al in Cu and 0.005 (10%) for Cu–Cu in Al, but by 0.08 (48%) for Ti–O in Al, whose greatest fell by 0.06 (60%). So one of under about 0.1 eV may be the cell's, even where the methods agree. Relaxing at the coarser settings can leave 0.02 eV, which is 20% of a weak binding of 0.1 eV. In five cases, denser meshes moved r²SCAN's by up to 0.024 eV (at most 14% of a case's largest), and the other two methods', with the shared correction, by up to 0.04 (at most 42%). In two, a higher cutoff with harder datasets moved them by up to 0.008 eV (5%). Those tests moved a lone guest's relaxation volume by up to 1.3 Å³ (20%). A harder search with the same potential, from another seed, found no lower pair in 6 of 6 cases. All these tests were in Al or Cu, but for one of the self-consistent mesh in Mo. Halving the smearing moves a binding energy by 0.005 eV on average (5% of a weak one), and by up to 0.025. No second code has repeated these values.", "host's_volume_per_atom_Å³": {"r²SCAN": 11.39, "PBEsol": 11.31, "RPBE": 12.41}, "lone_guests_in_r²SCAN": {"F": {"site": "in place of Cu", "other_sites_tried_eV_above_it": {"between the sites": 0.93}, "neighbours_Å": "1 Cu at 2.26, 2 Cu at 2.35, 1 Cu at 2.45, 2 Cu at 2.49", "off_its_site_Å": 0.36, "Bader_charge": -0.75, "relaxation_volume_Å³": 0.9, "principal_elastic_dipoles_eV": [0.8, 0.9, 1.0]}, "S": {"site": "in place of Cu", "other_sites_tried_eV_above_it": {"between the sites": 2.01}, "neighbours_Å": "2 Cu at 2.53, 1 Cu at 2.54, 2 Cu at 2.55, 2 Cu at 2.56, 2 Cu at 2.58, 1 Cu at 2.59, 2 Cu at 2.60", "off_its_site_Å": 0.05, "Bader_charge": -0.75, "relaxation_volume_Å³": 4.1, "principal_elastic_dipoles_eV": [4.2, 4.2, 4.2]}}, "pairs": [{"distance_Å": 2.91, "binding_energy_eV": {"r²SCAN": 0.492, "PBEsol": 0.424, "RPBE": 0.388}, "of_which_the_corrections_eV": {"for_images": 0.001, "to_the_densest_mesh": 0.007}, "r²SCAN": {"their_sites'_distance_Å": 2.53, "shared_neighbours": 0, "change_in_relaxation_volume_Å³": -0.3, "host's_largest_move_Å": 0.08, "F": {"neighbours_Å": "1 Cu at 2.21, 2 Cu at 2.25, 1 Cu at 2.29", "off_its_site_Å": 0.54, "Bader_charge": -0.76}, "S": {"neighbours_Å": "1 Cu at 2.51, 1 Cu at 2.54, 2 Cu at 2.55, 2 Cu at 2.56, 5 Cu at 2.57", "off_its_site_Å": 0.02, "Bader_charge": -0.74}}}, {"distance_Å": 3.02, "binding_energy_eV": {"r²SCAN": 0.311, "PBEsol": 0.244, "RPBE": 0.244}, "of_which_the_corrections_eV": {"for_images": 0.004, "to_the_densest_mesh": -0.008}, "r²SCAN": {"their_sites'_distance_Å": 3.57, "shared_neighbours": 4, "change_in_relaxation_volume_Å³": 0.6, "host's_largest_move_Å": 0.1, "F": {"neighbours_Å": "4 Cu at 2.21", "off_its_site_Å": 0.63, "Bader_charge": -0.76}, "S": {"neighbours_Å": "4 Cu at 2.50, 4 Cu at 2.57, 4 Cu at 2.65", "off_its_site_Å": 0.08, "Bader_charge": -0.77}}}, {"distance_Å": 3.74, "binding_energy_eV": {"r²SCAN": 0.014, "PBEsol": -0.008, "RPBE": 0.013}, "of_which_the_corrections_eV": {"for_images": 0.004, "to_the_densest_mesh": 0.0}, "r²SCAN": {"their_sites'_distance_Å": 4.37, "shared_neighbours": 2, "change_in_relaxation_volume_Å³": 0.8, "host's_largest_move_Å": 0.11, "F": {"neighbours_Å": "1 Cu at 2.17, 2 Cu at 2.19", "off_its_site_Å": 0.54, "Bader_charge": -0.75}, "S": {"neighbours_Å": "2 Cu at 2.45, 1 Cu at 2.50, 2 Cu at 2.53, 2 Cu at 2.59, 2 Cu at 2.60, 1 Cu at 2.64, 2 Cu at 2.68", "off_its_site_Å": 0.14, "Bader_charge": -0.75}}}], "greatest_binding_energy_of_these_eV": {"r²SCAN": 0.492, "PBEsol": 0.424, "RPBE": 0.388}, "the_methods'_agreement": {"the_closest_form": "attracts in r²SCAN, PBEsol and RPBE", "each_method's_lowest_form": "attracts in r²SCAN, PBEsol and RPBE", "methods_that_prefer_another_form_than_r²SCAN's_by_over_0.02_eV": "none"}, "pairing_constant": {"about": "The number of pairs over the product of the lone guests' numbers, all three counted per host atom, in a dilute solution at equilibrium. It's summed over the listed forms that bind, each by its number of orientations, and has no vibrational or magnetic entropy, so it's good only to an order of magnitude at best. It's less sure where a lone guest rattles on its site, as F does in Cu, whose 24 orientations could as well count as one. The guests may not move fast enough to reach it.", "log10_at_100_°C": {"r²SCAN": 6.6, "PBEsol": 5.7, "RPBE": 5.2}, "log10_at_400_°C": {"r²SCAN": 3.7, "PBEsol": 3.2, "RPBE": 2.9}}, "atoms_near_r²SCAN's_lowest_pair_Å": "F 0.00 0.00 0.00; S -1.73 -2.35 0.00; Cu -1.78 1.31 0.00; Cu 0.07 1.28 1.84; Cu 0.07 1.28 -1.84; Cu 1.90 1.28 0.00; Cu -3.51 -4.11 0.00; Cu 0.09 -4.13 0.00; Cu 0.08 -2.33 1.80; Cu 0.08 -2.33 -1.80; Cu -1.73 -4.14 1.82; Cu -1.73 -4.14 -1.82; Cu -3.53 -0.52 0.00; Cu -1.75 -0.54 1.83; Cu -1.75 -0.54 -1.83; Cu -3.54 -2.33 1.82; Cu -3.54 -2.33 -1.82; Cu 1.88 -0.55 1.81; Cu 1.88 -0.55 -1.81; Cu 1.89 -2.33 0.00; Cu 0.07 3.06 0.00", "doubts": ["Each guest replaces an atom of its own. The two weren't tried in place of a single atom, which may be lower."], "run_times": ["a reference's energy against its size, by r²SCAN in VASP (1 atoms): 138 s on 32 vCPUs (AMD EPYC).", "a reference's energy against its size, by PBEsol in VASP (1 atoms): 50 s on 32 vCPUs (AMD EPYC).", "a reference's energy against its size, by RPBE in VASP (1 atoms): 55 s on 32 vCPUs (AMD EPYC).", "a relaxation by r²SCAN at the quick settings, in VASP, 15 runs (108 to 109 atoms): 539 to 7,965 s each on 32 vCPUs (AMD EPYC, Intel Xeon).", "the strained host, for its stiffness, by r²SCAN in VASP, 6 runs (1 atoms): 391 to 592 s each on 32 vCPUs (AMD EPYC).", "tests of the perfect cell for a distortion and a moment, by r²SCAN in VASP (108 atoms): 4,659 s on 32 vCPUs (AMD EPYC).", "a single point by r²SCAN at the final settings, and on a denser mesh with its density held, in VASP, 12 runs (108 to 109 atoms): 1,331 to 9,253 s each on 32 vCPUs (AMD EPYC, Intel Xeon).", "a search with the learned potential PET-MAD, 8 runs: 43 to 152 s each on 8 vCPUs (AMD EPYC, Intel Xeon).", "a single point by PBEsol at the final settings, in VASP, 6 runs (108 atoms): 366 to 2,428 s each on 32 vCPUs (AMD EPYC, Intel Xeon).", "a single point by RPBE at the final settings, in VASP, 6 runs (108 atoms): 449 to 3,729 s each on 32 vCPUs (AMD EPYC)."]}